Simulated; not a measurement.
{"formula": "BaMg9Rh2", "space_group": "I4_1/amd", "property": "Bader charges", "method": {"name": "r²SCAN, with Bader's analysis of the density", "program": "our DFT code", "known_error": "In our tests on over 100 crystals, our DFT code's and VASP's mean charges of an element differed by 0.01 e in the median, and by about 0.3 e at most, in perchlorates, where our DFT code's match a calculation with all the electrons."}, "notes": ["Sites are numbered by element in the order of the structure's list, and are given only where an element's atoms differ by 0.05 e or more.", "A Bader charge is not an oxidation state: in a salt it's usually smaller, and in an alloy it also counts how the atoms share the space.", "Our own script averages the atoms' charges, and gives any maximum of the density on a bond between two like atoms of a non-metal or metalloid to those atoms.", "Electrons between the atoms, as in an electride, count as an atom's unless the density has a maximum there."], "structure": {"origin_choice": 2, "cell": {"a": 11.717, "c": 7.789}, "sites": [["Ba", "4a", 0, 0.75, 0.125], ["Mg", "4b", 0, 0.25, 0.375], ["Mg", "32i", 0.1237, 0.0519, 0.2032], ["Rh", "8d", 0, 0, 0.5]], "relaxed_in": "r²SCAN", "starting_structure": "a calculated one from the Alexandria database"}, "values": {"mean_charges_e": {"Ba": 1.1, "Mg": 1.03, "Rh": -5.2}, "charges_of_unlike_sites_e": {"Mg1": 1.38, "Mg2": 0.99}, "mean_basin_volumes_Å3": {"Ba": 30.9, "Mg": 12.5, "Rh": 62.2}}, "ground_state": {"method": "r²SCAN", "program": "our DFT code", "energy_above_hull_meV_per_atom": 14, "magnetic_order": "none"}, "run_times": {"this_property": ["Our DFT code, r²SCAN single point with Bader charges (24 atoms, 180 k-points): 53 s on 16 vCPUs (Intel Xeon)."]}}